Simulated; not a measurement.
{"formula": "Mn2FeReO6", "space_group": "P2_1/c", "property": "infrared spectrum", "method": {"name": "PBEsol+U (U = 3.5 eV on Fe, 3.9 eV on Mn and 2.5 eV on Re), from the harmonic vibrations at Γ and the Born charges", "program": "dft", "known_error": "In our tests of r²SCAN on 200 measured infrared and Raman lines of 41 crystals, half of the frequencies were within 1.6% and nine in ten within 7%, soft ones worst, but no intensity was compared with a measurement; none of those tests was on a magnet or was in PBEsol+U."}, "notes": ["By symmetry, the optical modes are 12Ag + 12Bg, seen in Raman spectra alone; and 17Au + 16Bu, seen in infrared spectra alone.", "Only a few kinds of bond are examined in naming a mode's motion, so it may also stretch others.", "The lines are at their harmonic, transverse frequencies. Stability away from Γ wasn't calculated. Intensities are areas, averaged over directions and for a mole of the formula as it's written. A relative one has the largest as 100, and is null where symmetry forbids the line. Brackets give the direction of the field that is absorbed. Only the main shares of the kinetic energy are given.", "The values leave out spin–orbit coupling.", "The remaining notes are on the crystal's structure and ground state.", "The magnetic orders were compared without spin–orbit coupling, which is strong on Re, and can change which is lowest.", "r²SCAN+U can choose the wrong magnetic order, or give one to a crystal that really has none."], "caution": "Some of these results are doubtful; see the notes after them.", "structure": {"cell": {"a": 5.214, "b": 5.349, "c": 9.351, "beta": 124.26}, "sites": [["Mn", "4e", 0.2373, 0.0487, 0.7462], ["Fe", "2a", 0, 0, 0], ["Re", "2d", 0.5, 0, 0.5], ["O", "4e", 0.1315, 0.1819, 0.4417], ["O", "4e", 0.2546, 0.7023, 0.4246], ["O", "4e", 0.3936, 0.0712, 0.2705]], "relaxed_in": "r²SCAN+U (U = 1.7 eV on Mn and 2.5 eV on Fe)", "starting_structure": "a calculated one from the Materials Project"}, "values": {"infrared_active_lines": 33, "strongest_line_cm-1": 523, "its_intensity_km_per_mol": 1403, "total_intensity_km_per_mol": 11472, "highest_polar_longitudinal_frequency_cm-1": 666, "lines": [{"frequency_cm-1": 38, "symmetry": "Bu (⊥ b)", "relative_intensity": 27, "raman_active": false, "kinetic_energy": "O 43%, Re 35%, Mn 17%"}, {"frequency_cm-1": 70, "symmetry": "Au (∥ b)", "relative_intensity": 2, "raman_active": false, "kinetic_energy": "Re 52%, Mn 25%, O 20%"}, {"frequency_cm-1": 97, "symmetry": "Ag", "relative_intensity": null, "raman_active": true, "kinetic_energy": "Mn 72%, O 28%"}, {"frequency_cm-1": 106, "symmetry": "Ag", "relative_intensity": null, "raman_active": true, "kinetic_energy": "Mn 59%, O 41%"}, {"frequency_cm-1": 107, "symmetry": "Au (∥ b)", "relative_intensity": 1, "raman_active": false, "kinetic_energy": "Mn 42%, O 29%, Fe 26%"}, {"frequency_cm-1": 118, "symmetry": "Bu (⊥ b)", "relative_intensity": 25, "raman_active": false, "kinetic_energy": "Mn 61%, O 20%, Re 15%"}, {"frequency_cm-1": 124, "symmetry": "Au (∥ b)", "relative_intensity": 0, "raman_active": false, "kinetic_energy": "Re 50%, Fe 33%"}, {"frequency_cm-1": 127, "symmetry": "Bg", "relative_intensity": null, "raman_active": true, "kinetic_energy": "Mn 76%, O 24%"}, {"frequency_cm-1": 136, "symmetry": "Au (∥ b)", "relative_intensity": 0, "raman_active": false, "kinetic_energy": "Mn 74%"}, {"frequency_cm-1": 143, "symmetry": "Bu (⊥ b)", "relative_intensity": 19, "raman_active": false, "kinetic_energy": "Mn 36%, Fe 29%, Re 24%"}, {"frequency_cm-1": 144, "symmetry": "Bg", "relative_intensity": null, "raman_active": true, "kinetic_energy": "Mn 88%"}, {"frequency_cm-1": 157, "symmetry": "Ag", "relative_intensity": null, "raman_active": true, "kinetic_energy": "Mn 77%, O 23%"}, {"frequency_cm-1": 169, "symmetry": "Bu (⊥ b)", "relative_intensity": 13, "raman_active": false, "kinetic_energy": "Mn 49%, Fe 23%, O 19%"}, {"frequency_cm-1": 174, "symmetry": "Au (∥ b)", "relative_intensity": 7, "raman_active": false, "kinetic_energy": "Fe 49%, O 26%, Re 16%"}, {"frequency_cm-1": 176, "symmetry": "Bu (⊥ b)", "relative_intensity": 15, "raman_active": false, "kinetic_energy": "Fe 73%, Re 16%"}, {"frequency_cm-1": 178, "symmetry": "Au (∥ b)", "relative_intensity": 2, "raman_active": false, "kinetic_energy": "Mn 35%, Re 27%, O 25%"}, {"frequency_cm-1": 188, "symmetry": "Au (∥ b)", "relative_intensity": 0, "raman_active": false, "kinetic_energy": "Fe 38%, O 35%, Mn 19%"}, {"frequency_cm-1": 198, "symmetry": "Bg", "relative_intensity": null, "raman_active": true, "kinetic_energy": "Mn 63%, O 37%"}, {"frequency_cm-1": 206, "symmetry": "Bg", "relative_intensity": null, "raman_active": true, "kinetic_energy": "O 61%, Mn 39%"}, {"frequency_cm-1": 219, "symmetry": "Bu (⊥ b)", "relative_intensity": 36, "raman_active": false, "kinetic_energy": "O 39%, Fe 31%, Re 22%"}, {"frequency_cm-1": 224, "symmetry": "Bu (⊥ b)", "relative_intensity": 20, "raman_active": false, "kinetic_energy": "Fe 55%, O 25%"}, {"frequency_cm-1": 237, "symmetry": "Au (∥ b)", "relative_intensity": 15, "raman_active": false, "kinetic_energy": "Fe 68%, Re 17%"}, {"frequency_cm-1": 240, "symmetry": "Ag", "relative_intensity": null, "raman_active": true, "kinetic_energy": "Mn 54%, O 46%"}, {"frequency_cm-1": 254, "symmetry": "Ag", "relative_intensity": null, "raman_active": true, "kinetic_energy": "O 73%, Mn 27%"}, {"frequency_cm-1": 254, "symmetry": "Bu (⊥ b)", "relative_intensity": 8, "raman_active": false, "kinetic_energy": "O 38%, Re 29%, Fe 24%"}, {"frequency_cm-1": 257, "symmetry": "Bg", "relative_intensity": null, "raman_active": true, "kinetic_energy": "O 91%"}, {"frequency_cm-1": 266, "symmetry": "Au (∥ b)", "relative_intensity": 8, "raman_active": false, "kinetic_energy": "O 73%, Re 15%"}, {"frequency_cm-1": 271, "symmetry": "Au (∥ b)", "relative_intensity": 0, "raman_active": false, "kinetic_energy": "Mn 35%, Fe 34%, O 17%"}, {"frequency_cm-1": 294, "symmetry": "Bu (⊥ b)", "relative_intensity": 1, "raman_active": false, "kinetic_energy": "Mn 38%, Fe 24%, Re 23%"}, {"frequency_cm-1": 301, "symmetry": "Bg", "relative_intensity": null, "raman_active": true, "kinetic_energy": "O 85%"}, {"frequency_cm-1": 313, "symmetry": "Au (∥ b)", "relative_intensity": 22, "raman_active": false, "kinetic_energy": "O 86%"}, {"frequency_cm-1": 314, "symmetry": "Ag", "relative_intensity": null, "raman_active": true, "kinetic_energy": "O 99%"}, {"frequency_cm-1": 339, "symmetry": "Bu (⊥ b)", "relative_intensity": 36, "raman_active": false, "kinetic_energy": "O 86%"}, {"frequency_cm-1": 377, "symmetry": "Bg", "relative_intensity": null, "raman_active": true, "kinetic_energy": "O 99%"}, {"frequency_cm-1": 379, "symmetry": "Bu (⊥ b)", "relative_intensity": 86, "raman_active": false, "kinetic_energy": "O 86%"}, {"frequency_cm-1": 381, "symmetry": "Au (∥ b)", "relative_intensity": 60, "raman_active": false, "kinetic_energy": "O 86%"}, {"frequency_cm-1": 399, "symmetry": "Ag", "relative_intensity": null, "raman_active": true, "kinetic_energy": "O 94%"}, {"frequency_cm-1": 408, "symmetry": "Au (∥ b)", "relative_intensity": 18, "raman_active": false, "kinetic_energy": "O 82%"}, {"frequency_cm-1": 418, "symmetry": "Bu (⊥ b)", "relative_intensity": 44, "raman_active": false, "kinetic_energy": "O 86%"}, {"frequency_cm-1": 424, "symmetry": "Ag", "relative_intensity": null, "raman_active": true, "kinetic_energy": "O 98%"}, {"frequency_cm-1": 445, "symmetry": "Ag", "relative_intensity": null, "raman_active": true, "kinetic_energy": "O 98%"}, {"frequency_cm-1": 448, "symmetry": "Bg", "relative_intensity": null, "raman_active": true, "kinetic_energy": "O 98%"}, {"frequency_cm-1": 453, "symmetry": "Bu (⊥ b)", "relative_intensity": 5, "raman_active": false, "kinetic_energy": "O 95%"}, {"frequency_cm-1": 460, "symmetry": "Bg", "relative_intensity": null, "raman_active": true, "kinetic_energy": "O 96%"}, {"frequency_cm-1": 461, "symmetry": "Au (∥ b)", "relative_intensity": 2, "raman_active": false, "kinetic_energy": "O 93%"}, {"frequency_cm-1": 503, "symmetry": "Ag", "relative_intensity": null, "raman_active": true, "kinetic_energy": "O 99%", "motion": "stretches Re–O"}, {"frequency_cm-1": 523, "symmetry": "Bu (⊥ b)", "relative_intensity": 100, "raman_active": false, "kinetic_energy": "O 96%", "motion": "stretches Re–O"}, {"frequency_cm-1": 541, "symmetry": "Ag", "relative_intensity": null, "raman_active": true, "kinetic_energy": "O 100%", "motion": "stretches Re–O"}, {"frequency_cm-1": 558, "symmetry": "Au (∥ b)", "relative_intensity": 99, "raman_active": false, "kinetic_energy": "O 95%", "motion": "stretches Re–O and Fe–O"}, {"frequency_cm-1": 560, "symmetry": "Bg", "relative_intensity": null, "raman_active": true, "kinetic_energy": "O 99%", "motion": "stretches Re–O"}, {"frequency_cm-1": 573, "symmetry": "Au (∥ b)", "relative_intensity": 14, "raman_active": false, "kinetic_energy": "O 91%", "motion": "stretches Re–O"}, {"frequency_cm-1": 579, "symmetry": "Bu (⊥ b)", "relative_intensity": 43, "raman_active": false, "kinetic_energy": "O 94%", "motion": "stretches Re–O"}, {"frequency_cm-1": 605, "symmetry": "Bg", "relative_intensity": null, "raman_active": true, "kinetic_energy": "O 98%", "motion": "stretches Re–O and Fe–O"}, {"frequency_cm-1": 606, "symmetry": "Bu (⊥ b)", "relative_intensity": 61, "raman_active": false, "kinetic_energy": "O 95%", "motion": "stretches Re–O"}, {"frequency_cm-1": 625, "symmetry": "Au (∥ b)", "relative_intensity": 24, "raman_active": false, "kinetic_energy": "O 92%", "motion": "stretches Re–O"}, {"frequency_cm-1": 713, "symmetry": "Bg", "relative_intensity": null, "raman_active": true, "kinetic_energy": "O 100%", "motion": "stretches Re–O"}, {"frequency_cm-1": 725, "symmetry": "Ag", "relative_intensity": null, "raman_active": true, "kinetic_energy": "O 100%", "motion": "stretches Re–O"}]}, "ground_state": {"method": "r²SCAN+U", "program": "dft", "energy_above_hull_meV_per_atom": 58, "magnetic_order": "antiferromagnetic"}, "notes_on_the_results": {"notes": ["In r²SCAN+U the gap is under 0.3 eV, so the crystal was relaxed again in PBEsol+U, with a U of 3.5 eV on Fe, 3.9 eV on Mn and 2.5 eV on Re. These results are for that crystal, and the structure that is given is the one from which it began. The new cell is 0.3% smaller, and its gap on the k-mesh is 0.35 eV.", "The second strongest line, at 558 cm⁻¹, is 99% as strong as the strongest, so a small error could make them change places.", "The Born charges, as means over directions and each element's atoms, are 2.53 for Mn, 2.43 for Fe, 8.11 for Re and −2.60 for O. A line's dipole needn't follow from the mean Born charges, since their principal values run from 1.63 to 3.35 for Fe and from −4.53 to −1.47 for O.", "The polar mode at 38 cm⁻¹ is so soft that a small error in the forces would move it far.", "The remaining notes are on the crystal's structure and ground state.", "The crystal has moments on Re, which has no U, and in our tests on such compounds so narrow a gap in r²SCAN+U was typically a seventh of HSE06's."]}, "run_times": {"this_property": ["PBEsol+U single point, 4 runs (20 atoms, spin-polarised): from 18 s (24 k-points, light settings) to 43 s (48 k-points) on 4 vCPUs (Intel Xeon), summing to 1.9 min.", "PBEsol+U single point, 2 runs (20 atoms, spin-polarised): 49 s (200 k-points) and 52 s (192 k-points) on 16 vCPUs (Intel Xeon).", "PBEsol+U search for the lowest filling of the orbitals, 2 runs (20 atoms, 12 k-points, spin-polarised, light settings): 14 s to 2.0 min each on 4 vCPUs (Intel Xeon).", "PBEsol+U relaxation (20 atoms, 90 k-points, spin-polarised, 7 steps): 54 s on 16 vCPUs (Intel Xeon).", "PBEsol+U single point with band energies, 3 runs (20 atoms, 200 k-points, spin-polarised): from 24 s (bands at 295 k-points) to 52 s (bands at 81 k-points) on 16 vCPUs, summing to 1.9 min.", "PBEsol+U DFPT Γ-point phonons, permittivity and Born charges with their ground state (20 atoms, 200 k-points, 800-point k-mesh for the field's response in a reduced basis, spin-polarised): 1.9 h on 32 vCPUs (Intel Xeon).", "Together these used 63 vCPU-hours."]}}